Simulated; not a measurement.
{"formula": "Ag2MgCl6", "space_group": "P2_1/c", "property": "electric field gradients and quadrupole couplings", "method": {"name": "r²SCAN+rVV10", "program": "dft", "known_error": "In our tests on 74 crystals, none a known magnet or with a U, 83 quadrupole couplings lay typically 10% from the measured ones, but small ones can be far off, and in four salts with nearly degenerate d orbitals Fe's Mössbauer splittings were mostly 1.6 to 3 times too large."}, "notes": ["The gradients are for atoms at rest. Vzz is the tensor's principal value of largest size. A coupling is the size of eQVzz/h, for the isotope's tabulated quadrupole moment Q (Stone, IAEA, INDC(NDS)-0833, 2021). A site's number counts its element's sites in the structure's order.", "The gradients are those of the magnetic state, whose order, uneven filling of the orbitals or slight distortion can give a site a gradient or an asymmetry that the structure's symmetry forbids. Where it makes a site's atoms differ, the largest is given. An NQR line leaves out the hyperfine field of that order, which would split it.", "The remaining notes are on the crystal's structure and ground state.", "r²SCAN+rVV10 can choose the wrong magnetic order, or give one to a crystal that really has none."], "caution": "The crystal's structure or ground state is in some doubt; see the notes after the results.", "structure": {"cell": {"a": 6.336, "b": 5.877, "c": 12.303, "beta": 115.27}, "sites": [["Ag", "4e", 0.3257, 0.0113, 0.8267], ["Mg", "2a", 0, 0, 0], ["Cl", "4e", 0.0285, 0.252, 0.3483], ["Cl", "4e", 0.2961, 0.7395, 0.4822], ["Cl", "4e", 0.35, 0.2267, 0.1725]], "relaxed_in": "r²SCAN+rVV10", "starting_structure": "a calculated one from the Alexandria database"}, "values": {"sites": {"Ag": {"Vzz_1e21_V_per_m2": -8.01, "asymmetry": 0.11}, "Mg": {"Vzz_1e21_V_per_m2": 1.9, "asymmetry": 0.15, "isotope": "25Mg", "quadrupole_coupling_size_MHz": 9.16, "highest_NQR_line_MHz": 2.74}, "Cl1": {"Vzz_1e21_V_per_m2": 15.5, "asymmetry": 0.68, "Vzz_axis": "towards a neighbouring Ag", "isotope": "35Cl", "quadrupole_coupling_size_MHz": 30.7, "highest_NQR_line_MHz": 16.5}, "Cl2": {"Vzz_1e21_V_per_m2": 11.7, "asymmetry": 0.29, "Vzz_axis": "towards a neighbouring Ag", "isotope": "35Cl", "quadrupole_coupling_size_MHz": 23.1, "highest_NQR_line_MHz": 11.7}, "Cl3": {"Vzz_1e21_V_per_m2": 18.8, "asymmetry": 0.71, "Vzz_axis": "at 24° to its shortest bond (to Ag)", "isotope": "35Cl", "quadrupole_coupling_size_MHz": 37.2, "highest_NQR_line_MHz": 20.1}}}, "ground_state": {"method": "r²SCAN+rVV10", "program": "dft", "energy_above_hull_meV_per_atom": 26, "magnetic_order": "antiferromagnetic"}, "notes_on_the_results": {"notes": ["By Löwdin's projections, Cl1's p orbital along the axis of Vzz holds 1.70 electrons, and the two across it 1.94 each on average; Cl2's p orbital along the axis of Vzz holds 1.72 electrons, and the two across it 1.92 each on average; Cl3's p orbital along the axis of Vzz holds 1.65 electrons, and the two across it 1.93 each on average. These counts move charge from anions to cations, so they compare only between sites with like neighbours, and to about 0.03 electron. In our tests such counts followed large changes of a gradient, but not always those of about 10%.", "The remaining notes are on the crystal's structure and ground state.", "In r²SCAN+rVV10, a gap as narrow as this crystal's is often half the real one, or less."]}, "run_times": {"this_property": ["r²SCAN+rVV10 single point with electric field gradients (36 atoms, 112 k-points, spin-polarised): 2.8 min on 16 vCPUs (Intel Xeon).", "r²SCAN+rVV10 single point (36 atoms, 112 k-points, spin-polarised): 3.3 min on 16 vCPUs (Intel Xeon).", "Together these used 97 vCPU-minutes."]}}